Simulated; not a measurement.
{"formula": "ScRhIrZn", "space_group": "F-43m", "property": "Bader charges", "method": {"name": "r²SCAN, with Bader's analysis of the density", "program": "our DFT code", "known_error": "In our tests on over 100 crystals, our DFT code's and VASP's mean charges of an element differed by 0.01 e in the median, and by about 0.3 e at most, in perchlorates, where our DFT code's match a calculation with all the electrons."}, "notes": ["A Bader charge is not an oxidation state: in a salt it's usually smaller, and in an alloy it also counts how the atoms share the space.", "Our own script averages the atoms' charges, and gives any maximum of the density on a bond between two like atoms of a non-metal or metalloid to those atoms.", "Electrons between the atoms, as in an electride, count as an atom's unless the density has a maximum there.", "The values leave out spin–orbit coupling."], "values": {"mean_charges_e": {"Sc": 1.6, "Rh": -0.74, "Ir": -1.27, "Zn": 0.4}, "mean_basin_volumes_Å3": {"Sc": 9.1, "Rh": 18.0, "Ir": 21.2, "Zn": 11.3}}, "structure": {"cell": {"a": 6.203}, "sites": [["Sc", "4a", 0, 0, 0], ["Rh", "4c", 0.25, 0.25, 0.25], ["Ir", "4d", 0.75, 0.75, 0.75], ["Zn", "4b", 0.5, 0.5, 0.5]], "relaxed_in": "r²SCAN", "starting_structure": "a calculated one from the Alexandria database"}, "ground_state": {"method": "r²SCAN", "program": "our DFT code", "energy_above_hull_meV_per_atom": 47, "magnetic_order": "none"}, "run_times": {"this_property": ["Our DFT code, r²SCAN single point with Bader charges (4 atoms, 15×15×15 k-mesh): 15 s on 4 vCPUs (Intel Xeon)."]}}